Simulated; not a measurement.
{"property": "capture of carriers at a defect's level", "host": "Hf₀.₅Zr₀.₅O₂ in hafnia's polar orthorhombic form, with Hf and Zr in alternate (001) planes", "formula": "HfZrO4", "space_group": "Pc", "defect": "W on a site of Hf next to an interstitial O", "symbol": "W_Hf–O_i", "level": "(+1/0)", "series": ["Capture at the levels of W_Hf–O_i in Hf₀.₅Zr₀.₅O₂ in hafnia's polar orthorhombic form, with Hf and Zr in alternate (001) planes", "Capture at the (+1/0) level of W_Hf in Hf₀.₅Zr₀.₅O₂ in hafnia's polar orthorhombic form, with Hf and Zr in alternate (001) planes, alone and with a neighbouring defect", "Capture at the (+1/0) level of O_i in Hf₀.₅Zr₀.₅O₂ in hafnia's polar orthorhombic form, with Hf and Zr in alternate (001) planes, alone and with a neighbouring defect"], "method": "Every value is calculated by DFT, and not measured, in our plane-wave PAW DFT code. Each is under its method's name: the screened hybrid HSE06; DD-r²SCAN, which is r²SCAN with a share of 1/ε∞ = 0.205 of unscreened exact exchange; the middle-range hybrid HISS; or plain r²SCAN, whose gap is too narrow. The cell has 144 sites, on r²SCAN's lattice, with one mean-value k-point and smooth cutoffs centred on 510 eV (HSE06 and HISS) and 540 eV (DD-r²SCAN and r²SCAN). Each charge's start came from a search of many sites, shapes and spins in r²SCAN and HSE06, on an earlier build. HSE06 relaxed those starts. To find two states that a downhill path joins, one charge's structure is then given the other charge and relaxed. Each method relaxed both states at those spins, and followed each along the line through the minima, with closed shells kept unpolarised. Lower electronic states were searched for at both minima's structures, and not at the other points. The points take a looser SCF tolerance than the default, which moved a test's energy by under 0.2 meV. Where the carrier leaves its orbital on the defect, the difference of the two curves is extended as a straight line. Levels have Kumagai and Oba's correction (Phys. Rev. B 89, 195205), and count from that method's own band edges. The ions beyond the cell are added, as a second vibration that a point charge displaces, to the relaxation energies, Huang–Rhys factors, light, barriers and cross-sections. Cross-sections follow Alkauskas, Yan and Van de Walle (Phys. Rev. B 90, 075202), on each method's anharmonic curves. All take HSE06's electron–phonon coupling with the bands within 26 meV of the edge, uncorrected for the cell's charge, and a point charge's Sommerfeld factor at HSE06's harmonic mean mass. That analysis is by our own code. There is no spin–orbit coupling, dispersion term, vibrational entropy or narrowing of the gap by vibrations.", "lab_check": {"result": "This kind missed most of the marks that were set before it was compared with measurements. Only its levels passed. The figures are HSE06's, mostly for Si, Ge and GaN, and no gate oxide or silicon nitride was checked.", "levels": "Passed in HSE06 and DD-r²SCAN, and missed in the other two. 55 of 57 were found, and missed by 0.13 eV on average (10% of the gap), and by up to 0.67. DD-r²SCAN's missed by 0.13, HISS's by 0.18 and r²SCAN's by 0.28. Differences within a host missed by 0.14 eV, which is 90% of their mean size, though those over 0.2 eV had the right sign in 93% of pairs. The only three in oxides (Ga₂O₃ and ZnO) were all about 0.4 eV too shallow (34 to 71% of their depth). HSE06's gaps of GaN and AlN are 8% too narrow, and the other hybrids' 5 to 16% too wide. Oxides' gaps may be further off.", "relaxation_energies": "Missed. 20 were too large by 0.17 eV on average (53% of the measured mean), as an offset and not a factor, and the other hybrids' were larger still. In GaN about 0.07 eV of that comes from how the measured ones are defined. Changes within a host were good to 28%, and those over 0.1 eV had the right sign in 96% of pairs. Ten phonon energies were 37% too low, largely as they leave out the ions beyond the cell.", "light": "Missed. All 16 energies were too low, by 0.45 eV on average (17%; DD-r²SCAN's missed by 12% and HISS's by 11%) and by up to 1.3 in ZnO, though changes over 0.2 eV within a host all had the right sign. Ten widths in GaN were within 11% on average, but their order was unreliable.", "cross_sections": "Missed badly. 30 of 44 got a value. The 16 that release under three times their relaxation energy were off by a median factor of 10, and by up to 10⁵. The other 14 were off by a median factor of about 6,000, and by up to 10¹⁰ or more, nearly all too low, as were all 7 at attractive centres.", "barriers": "Missed. The cross-sections' own had a value for only 11, which missed by 0.02 eV on average, or as much as their size. Of the 16 classical barriers on the curves, 8 were under 0.1 eV, and the rest were 0.12 to 2.3 eV. So a high barrier or a small cross-section here doesn't show that the real capture is slow."}, "known_error": "A random sample, of 69 levels of 25 defects, was repeated in HSE06 in a cell about twice as large, at one k-point. In gaps over 2 eV the levels moved by 0.3% of the gap on average, the relaxation energies by 1.5% of their mean and the barriers by 5% of theirs. In narrower gaps those were 1.3%, 7% and 27%, the last mostly in a few cases. Cross-sections typically moved under twofold, but at worst by over 10⁵ (in Ge). By the later, fuller set of those repeats, about one in nine distances between the minima, and one in seven Huang–Rhys factors, moved by 10% or more. Searching 26 crossings in all coordinates changed their barriers by about 20% of their mean, and lowered 5 by over 0.1 eV. In a small cell, VASP's HSE06 repeated 172 sums of the two relaxation energies to 0.3% of their mean in the wider gaps, and to 0.5% in the narrower. In one more it ended in another electronic state, and was 55% higher. A barrier that rests on an extended curve is rough. Searching 61 defects again, with three times the random moves, found a lower state at 7 of their 183 stable charges (4%).", "definitions": "Q is the mass-weighted distance along the straight line from the higher charge's minimum (x = 0) to the lower's (x = 1). A charge's relaxation energy is its energy at the other's structure above its own minimum. Its phonon energy is from the cell's curvature along Q about that minimum, and its Huang–Rhys factor counts the phonons in its relaxation. A barrier on the curves is the least classical energy at which the two states meet, with the carrier at its band's edge. Tunnelling or a crossing off the line can make a real activation energy far lower, and a repulsive centre's field adds to it. Marcus's is (released − λ)²/4λ, for the mean relaxation energy λ, where the two are within twofold. A capture is inverted if it releases more than the final charge's relaxation energy. Light's energies are vertical ones, between the level and that band's edge. They're given where they lie in the gap and both charges keep the carrier on the defect, and don't show that it glows. A width is at half height, for a Gaussian. It takes one vibration along the line for all those in the cell, and so is narrower than they would give wherever soft and stiff ones both take part. A cross-section is for direct capture by many phonons alone, into one final structure, and is the coefficient over √(3kT/m), with the density-of-states mass. It leaves out capture through excited or hydrogen-like states, other vibrations, Auger capture and light, so a real one can be far larger. The carrier is taken to be in its band, though many oxides trap holes by themselves. A host's atom between the sites, with an empty site beside it, has sometimes just swung aside by about 1 Å, with its bonds whole. A small v is a vacancy.", "notes_with_values_in_HSE06_unless_they_name_another_method": ["In this host HSE06 traps a hole with no defect, about 0.35 eV from its band's edge. So a defect binds one only by as much as its level is deeper than that.", "Some of these results are doubtful; see the notes after them."], "band_gap_eV": {"HSE06": 5.62, "DD-r²SCAN": 6.33, "HISS": 6.49, "r²SCAN": 4.47}, "level_above_valence_band_eV": {"HSE06": 1.28, "DD-r²SCAN": 1.65, "HISS": 1.76, "r²SCAN": 0.58}, "distance_between_the_minima_u½Å": {"HSE06": 2.96, "DD-r²SCAN": 2.98, "HISS": 3.01, "r²SCAN": 2.83}, "longest_move_of_an_atom_Å": {"HSE06": 0.24, "DD-r²SCAN": 0.24, "HISS": 0.24, "r²SCAN": 0.22}, "part_of_each_relaxation_energy_from_ions_beyond_the_cell_eV": 0.29, "states": [{"charge": 1, "net_spin_μB": 1, "structure_in_HSE06": "One W lies 0.31 Å from a 7-fold site of Hf, with 7 O at 1.91 to 2.09 Å. One O lies between the sites, with 1 W at 1.94 Å, 4 O at 1.97 to 2.52 Å and 2 Zr at 2.32 to 2.53 Å. Those two atoms are 1.94 Å apart. Of the host's other atoms, these have drawn together: O–Zr from 3.45 to 2.47 Å. Of the host's other atoms, these have drawn apart: Zr–O from 2.16 to 3.04 Å.", "relaxation_is_a_rough_one_from_an_extended_curve_in": "r²SCAN", "relaxation_energy_eV": {"HSE06": 1.42, "DD-r²SCAN": 1.5, "HISS": 1.65, "r²SCAN": 1.07}, "phonon_energy_meV": {"HSE06": 36, "DD-r²SCAN": 36, "HISS": 37, "r²SCAN": 33}, "Huang_Rhys_factor": {"HSE06": 35.0, "DD-r²SCAN": 37.0, "HISS": 40.0, "r²SCAN": 27.0}}, {"charge": 0, "net_spin_μB": 0, "structure_in_HSE06": "One O lies between the sites, with 1 W at 1.91 Å, 1 Hf at 2.18 Å, 1 Zr at 2.20 Å and 7 O at 2.27 to 2.74 Å. One W lies 0.32 Å from a 7-fold site of Hf, with 7 O at 1.81 to 2.22 Å. One O lies between the sites, with 1 W at 1.81 Å, 8 O at 2.27 to 2.86 Å and 2 Zr at 2.41 Å. A 3-fold site of O is empty, 1.21 Å from the O, 1.91 Å from the W and 1.23 Å from the O.", "relaxation_energy_eV": {"HSE06": 1.77, "DD-r²SCAN": 1.8, "HISS": 1.9, "r²SCAN": 1.54}, "phonon_energy_meV": {"HSE06": 38, "DD-r²SCAN": 38, "HISS": 39, "r²SCAN": 36}, "Huang_Rhys_factor": {"HSE06": 43.0, "DD-r²SCAN": 43.0, "HISS": 45.0, "r²SCAN": 38.0}}], "electron_capture": {"reaction": "W_Hf–O_i(+1) + e⁻ → W_Hf–O_i(0)", "centre": "attractive", "energy_released_eV": {"HSE06": 4.34, "DD-r²SCAN": 4.68, "HISS": 4.74, "r²SCAN": 3.89}, "barrier_rests_on_an_extended_curve_in": "HSE06, DD-r²SCAN, HISS and r²SCAN", "Marcus's_barrier_eV": {"HSE06": 1.18, "DD-r²SCAN": 1.4, "HISS": 1.23, "r²SCAN": 1.27}, "emitted_light_eV": {"HSE06": 2.57, "DD-r²SCAN": 2.88, "HISS": 2.83, "r²SCAN": 2.34}, "its_width_at_0_K_eV": {"HSE06": 0.68, "DD-r²SCAN": 0.68, "HISS": 0.7, "r²SCAN": 0.64}, "absorbed_light_that_frees_the_carrier_eV": {"DD-r²SCAN": 6.18, "HISS": 6.39}, "doubts_on_the_cross_section": "With the coupling at W_Hf–O_i(+1) instead, HSE06 gives under 1e-24 cm². An attractive centre often captures much faster through its hydrogen-like states.", "direct_multiphonon_cross_section_at_300_K_cm²": {"HSE06": 4.9e-23, "DD-r²SCAN": "under 1e-24", "HISS": 4.9e-24, "r²SCAN": 2.4e-22}, "in_HSE06": {"coupling_eV_per_u½Å": 0.031, "coupling_taken_at": "W_Hf–O_i(0)", "Sommerfeld_factor_at_300_K": 9.2, "coefficient_at_300_K_cm³_per_s": 4.2e-16, "cross_section_cm²": {"150 K": 1.4e-24, "450 K": 1.6e-21}, "its_activation_energy_near_300_K_eV": 0.2}}, "hole_capture": {"reaction": "W_Hf–O_i(0) + h⁺ → W_Hf–O_i(+1)", "centre": "neutral", "energy_released_eV": {"HSE06": 1.28, "DD-r²SCAN": 1.65, "HISS": 1.76, "r²SCAN": 0.58}, "barrier_rests_on_an_extended_curve_in": "DD-r²SCAN, HISS and r²SCAN", "barrier_on_the_curves_eV": {"HSE06": 0.01, "DD-r²SCAN": 0.01, "HISS": 0.0, "r²SCAN": 0.08}, "Marcus's_barrier_eV": {"HSE06": 0.02, "DD-r²SCAN": 0.0, "HISS": 0.0, "r²SCAN": 0.1}, "emitted_light_eV": {"DD-r²SCAN": 0.15, "HISS": 0.11}, "absorbed_light_that_frees_the_carrier_eV": {"HSE06": 3.05, "DD-r²SCAN": 3.45, "HISS": 3.66, "r²SCAN": 2.13}, "doubts_on_the_cross_section": "The coupling along the line is very weak, as it is where symmetry forbids it, so other vibrations, or a band just past the edge, may carry the capture.", "direct_multiphonon_cross_section_at_300_K_cm²": {"HSE06": 3e-16, "DD-r²SCAN": 3.1e-16, "HISS": 3.1e-16, "r²SCAN": 2.4e-17}, "its_range_among_the_hybrids_in_decades": 0.0, "in_HSE06": {"coupling_eV_per_u½Å": 0.0035, "coupling_taken_at": "W_Hf–O_i(+1)", "Sommerfeld_factor_at_300_K": 1.0, "coefficient_at_300_K_cm³_per_s": 2.2e-09, "cross_section_cm²": {"150 K": 4.8e-16, "450 K": 2.2e-16}, "its_activation_energy_near_300_K_eV": -0.02}}, "agreement_between_methods": {"the_level_lies": {"in the gap's lower half": "HSE06, DD-r²SCAN, HISS and r²SCAN"}, "the_lower_barrier_on_the_curves_is": {"the hole's": "HSE06, DD-r²SCAN, HISS and r²SCAN"}, "the_electron's_capture_is": {"inverted": "HSE06, DD-r²SCAN, HISS and r²SCAN"}, "the_hole's_capture_is": {"not inverted": "HSE06 and r²SCAN", "inverted": "DD-r²SCAN and HISS"}, "range_of_λ_among_the_hybrids_as_percent_of_its_mean": 11}, "atoms_in_HSE06": {"orbital_that_takes_the_carrier": "By Löwdin's projections at x = 0.5 and one k-point, which can make like atoms differ, it has 50% on O1 (mostly p) and 27% on O3 (mostly p), and 1% on the half of the atoms that is furthest from the defect.", "bonds_and_near_distances_that_change_most_Å_from_+1_to_0": ["O1–O3 1.97 → 2.27", "O3–Zr3 2.468 → 2.205", "O6–W1 2.045 → 2.206", "W1–O1 1.945 → 1.813", "Hf1–O6 2.452 → 2.324", "O7–W1 2.094 → 2.221", "Zr2–O1 2.528 → 2.410"], "columns": "atom | place at x = 0, in Å from the defect's middle | move to x = 1, in Å | moments at x = 0 and 1, in μB | Bader charges likewise", "nearest_atoms": ["O1 | -0.47 0.31 -0.79 | -0.05 -0.12 0.01 | 0.57 0.00 | -0.88 -1.15", "W1 | 0.47 -0.31 0.79 | -0.09 0.10 -0.05 | -0.01 0.00 | 3.24 3.19", "O2 | -0.89 -1.38 1.60 | -0.04 0.03 -0.01 | 0.00 0.00 | -1.28 -1.30", "O3 | -0.41 1.39 0.85 | 0.07 0.15 0.17 | 0.34 0.00 | -1.03 -1.21", "O4 | 2.05 0.52 0.06 | -0.02 0.01 -0.01 | 0.00 0.00 | -1.29 -1.30", "O5 | 0.87 0.45 2.55 | -0.02 -0.04 0.07 | 0.01 0.00 | -1.26 -1.28", "O6 | 1.15 -1.68 -0.56 | 0.09 -0.06 -0.03 | 0.01 0.00 | -1.32 -1.35", "O7 | 1.62 -1.71 1.84 | -0.04 -0.01 -0.01 | 0.00 0.00 | -1.34 -1.34", "Zr1 | 0.00 2.21 -2.04 | -0.01 -0.03 0.01 | 0.00 0.00 | 2.74 2.74", "O8 | -1.62 -1.88 -0.89 | -0.04 -0.09 -0.03 | 0.01 0.00 | -1.30 -1.29", "O9 | 0.95 0.60 -2.81 | 0.01 0.00 0.00 | 0.02 0.00 | -1.34 -1.35", "O10 | -1.77 1.23 -2.74 | 0.01 0.00 0.00 | 0.00 0.00 | -1.36 -1.36", "Zr2 | -2.62 -0.45 -1.89 | 0.04 0.00 0.03 | 0.01 0.00 | 2.75 2.75", "Zr3 | -0.10 2.26 3.14 | 0.00 -0.03 -0.03 | 0.02 0.00 | 2.75 2.74", "Hf1 | 2.94 -2.86 0.62 | -0.04 0.04 -0.02 | 0.00 0.00 | 2.78 2.78"]}, "curves_in_HSE06": {"columns": "x | Q in u½Å | the cell's energy in eV above its own minimum, of W_Hf–O_i(+1) | of W_Hf–O_i(0). Brackets mark a point that the curve leaves out, as one charge's electrons are changing their state there or before it, and a dash one that wasn't obtained.", "points": ["-1.31 | -3.89 | (2.344) | (6.489)", "-0.97 | -2.88 | 1.406 | (5.328)", "-0.65 | -1.93 | 0.612 | 3.960", "-0.33 | -0.98 | 0.152 | 2.620", "0.00 | 0.00 | 0.000 | 1.487", "0.25 | 0.74 | 0.082 | 0.836", "0.50 | 1.48 | 0.317 | 0.372", "0.75 | 2.22 | 0.683 | 0.093", "1.00 | 2.96 | 1.130 | 0.000", "1.31 | 3.87 | (1.494) | 0.142", "1.63 | 4.83 | – | 0.606", "1.95 | 5.78 | – | 1.410", "2.28 | 6.76 | – | 2.614"]}, "host_crystal": {"primitive_cell_Å": ["0.0000 5.0511 0.0000", "-0.0077 0.0000 5.0781", "5.2654 0.0000 -0.0080"], "supercell_matrix": [[-2, 1, -1], [1, -2, -1], [-1, -2, 1]], "nearest_image_Å": 12.5, "means_over_directions_in_r²SCAN": {"optical_permittivity": 4.88, "static_permittivity": 23.6, "mean_longitudinal_optical_phonon_meV": 83}, "masses_of_one_band_and_valley_in_HSE06": {"electron": {"density_of_states": 1.8, "harmonic_mean": 1.8}, "hole": {"density_of_states": 2.5, "harmonic_mean": 1.7}}}, "notes_on_the_results": {"notes_with_values_in_HSE06_unless_they_name_another_method": ["W_Hf–O_i(+1) is never the lowest charge (a negative U), by at least 0.59 eV: +2 and 0 are equal at 1.88 eV from the valence band's edge."]}, "run_times": ["HSE06 relaxation and search for lower electronic states in our DFT code, 3 runs (145 atoms): 27 to 39 s each on one H100.", "HSE06 in our DFT code: both charges' relaxations, the points of both curves, and the searches for lower electronic states (145 atoms): 231 s on one H100.", "HSE06 relaxation of the perfect supercell, and band edges in the primitive cell, in our DFT code (144 atoms): 24 s on one H200.", "HSE06 electron–phonon couplings with the band edges in our DFT code (145 atoms): 136 s on one H100.", "DD-r²SCAN in our DFT code: both charges' relaxations, the points of both curves, and the searches for lower electronic states (145 atoms): 259 s on one H100.", "DD-r²SCAN relaxation of the perfect supercell, and band edges in the primitive cell, in our DFT code (144 atoms): 24 s on one H200.", "HISS in our DFT code: both charges' relaxations, the points of both curves, and the searches for lower electronic states (145 atoms): 295 s on one H100.", "HISS relaxation of the perfect supercell, and band edges in the primitive cell, in our DFT code (144 atoms): 34 s on one H200.", "r²SCAN in our DFT code: both charges' relaxations, the points of both curves, and the searches for lower electronic states (145 atoms): 767 s on 32 vCPUs (Intel Xeon 6975P-C).", "r²SCAN relaxation of the perfect supercell, and band edges in the primitive cell, in our DFT code (144 atoms): 17 s on 32 vCPUs (AMD EPYC)."]}